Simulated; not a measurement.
{"formula": "MgCdTi2O6", "space_group": "R3", "property": "relaxed structure and formation energy", "method": {"name": "r²SCAN", "program": "dft", "known_error": "On oxides and halides in our tests, it missed measured formation enthalpies by 0.07 eV per atom and volumes by 1% on average. Its competing phases and elements may have used any of our builds. Put on one zero, their energies agreed within 0.13 meV per atom in nine of ten, but about one magnetic run in fifty ended in another state."}, "notes": ["A learned potential took the relaxation's first steps, and DFT finished it. No distortion of lower symmetry was looked for, except any that an order of spins or orbitals brings, so the crystal may be unstable against one.", "The hull is built from a list of measured and predicted phases of these elements, in the same method. Most of those were relaxed by a learned potential and then loosely by DFT, which in a few left the potential's cell as it was.", "In our tests the cohesive energies of 22 transition metals missed by 0.4 eV per atom on average, and a compound carries its elements' errors in proportion.", "A label such as Ti1 counts that element's sites, in the structure's order.", "The formation energy is relative to hcp Mg, hcp Cd, ω-Ti (lower in r²SCAN than its usual form) and O₂ molecules.", "Our list of phases has no other structure of this formula, so none was compared.", "In a wide-gap oxide of Ti, V, Nb, Ta, Mo or W, the gap in r²SCAN is typically 0 to 15% below the measured edge of absorption, by our tests."], "values": {"formation_energy_eV_per_atom": -2.884, "energy_above_hull_meV_per_atom": 10, "cohesive_energy_eV_per_atom": 5.8, "band_gap_eV": 3.63, "gap_is_direct": false, "least_direct_gap_eV": 3.79, "density_g_per_cm3": 4.97, "volume_Å3_per_atom": 10.97, "magnetic_order": "none", "dimensions_of_bonding": 3, "is_polar": true, "nearest_neighbours_Å": {"Ti–O": 1.87, "Mg–O": 2.07, "Cd–O": 2.2}, "neighbours": {"Mg": "6 O (3 at 2.07 and 3 at 2.17 Å) [MgO₆ octahedron, angles 74 to 99°]", "Cd": "6 O (3 at 2.20 and 3 at 2.41 Å) [CdO₆ octahedron, angles 72 to 108°]", "Ti1": "6 O (3 at 1.87 and 3 at 2.10 Å) [TiO₆ octahedron, uneven bonds, angles 80 to 100°]", "Ti2": "6 O (3 at 1.88 and 3 at 2.09 Å) [TiO₆ octahedron, uneven bonds, angles 78 to 105°]", "O1": "2 Ti at 1.88 and 2.10 Å, 1 Mg at 2.07 Å and 1 Cd at 2.41 Å", "O2": "2 Ti at 1.87 and 2.09 Å, 1 Mg at 2.17 Å and 1 Cd at 2.20 Å"}, "shortest_distances_of_other_pairs_Å": {"Mg–Ti": 3.0, "Ti–Ti": 3.03, "Mg–Cd": 3.08, "Cd–Ti": 3.1}, "lowest_mixture_of_other_formulas": [{"formula": "CdTiO3", "space_group": "R-3", "share_of_atoms": 0.5, "formation_energy_eV_per_atom": -2.547, "structure_is_from": "the Materials Project"}, {"formula": "MgTiO3", "space_group": "R-3", "share_of_atoms": 0.5, "formation_energy_eV_per_atom": -3.241, "structure_is_from": "the Materials Project"}], "energy_above_that_mixture_meV_per_atom": 10}, "structure": {"cell": {"a": 5.163, "c": 14.255}, "sites": [["Mg", "3a", 0, 0, 0], ["Cd", "3a", 0, 0, 0.2787], ["Ti", "3a", 0, 0, 0.4959], ["Ti", "3a", 0, 0, 0.7899], ["O", "9b", 0.0108, 0.3579, 0.0694], ["O", "9b", 0.0724, 0.7228, 0.5575]], "relaxed_in": "r²SCAN", "before_relaxation": {"source": "a calculated one, made by putting other elements into a structure from the Materials Project or the Crystallography Open Database and relaxing it with the learned potential PET-OMat", "space_group": "R3", "cell": {"a": 5.224, "c": 14.407}, "sites": [["Mg", "3a", 0, 0, 0], ["Cd", "3a", 0, 0, 0.2775], ["Ti", "3a", 0, 0, 0.4957], ["Ti", "3a", 0, 0, 0.7889], ["O", "9b", 0.0096, 0.3579, 0.0691], ["O", "9b", 0.0734, 0.7243, 0.557]]}}, "notes_on_the_results": {"notes": ["Through its 6 O, Mg shares a face with 1 Ti, edges with 3 Cd, and corners with 9 Ti. Through its 6 O, Cd shares a face with 1 Ti, edges with 3 Mg, and corners with 9 Ti. Through its 6 O, Ti1 shares a face with 1 Cd, edges with 3 Ti, and corners with 6 Mg and 3 Cd. Through its 6 O, Ti2 shares a face with 1 Mg, edges with 3 Ti, and corners with 3 Mg and 6 Cd.", "No moments survive from a start with parallel spins.", "The band gap is indirect, from a point near k = (0, 0, 0.46) to a point near k = (0.08, 0.38, 0.46). The least direct gap lies at a point near k = (0.01, 0.45, 0.5). Here k is in the reciprocal axes of the conventional cell."]}, "run_times": {"relaxation_and_ground_state": ["r²SCAN single point, 2 runs (10 atoms): 10 s (98 k-points, spin-polarised) and 12 s (7×7×7 k-mesh) on 4 vCPUs.", "r²SCAN relaxation (10 atoms, 98 k-points, 5 steps): 17 s on 4 vCPUs (Intel Xeon Platinum 8488C).", "r²SCAN single point with band energies, 3 runs (10 atoms, 98 k-points): from 8 s (bands at 51 k-points) to 18 s (bands at 92 k-points) on 4 vCPUs, summing to 34 s.", "Together these used 4.9 vCPU-minutes."]}}